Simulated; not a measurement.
{"formula": "YVO2(SeO3)2", "space_group": "Aem2", "property": "surface energy and band edges", "of": {"face": "(0 0 1)", "terminations": ["O, with YVO at 1.62 Å beneath it as cut", "2 O, with Se at 0.54 Å beneath it as cut"]}, "method": {"name": "r²SCAN on a slab", "program": "dft"}, "notes": ["The cut breaks 5.2 Y–O (2.35 Å) and 2.6 V–O (2.43 Å) bonds per nm², for the two new faces together.", "The slab's two sides differ, so its energy and stress are their means, and any pair of numbers is in the order of the terminations.", "The slab is bare and stoichiometric. A learned potential (PET-OMat) chose its cut.", "The remaining notes are on the crystal's structure and ground state.", "The gap in r²SCAN is typically 20 to 30% too narrow, by our tests."], "caution": "Some of these results are doubtful; see the notes after them.", "structure": {"cell": {"a": 10.58, "b": 7.255, "c": 8.055}, "sites": [["Y", "4a", 0, 0, 0], ["V", "4b", 0.5, 0, 0.0095], ["Se", "4c", 0.2021, 0.25, 0.311], ["Se", "4c", 0.2738, 0.25, 0.8523], ["O", "4b", 0.5, 0, 0.2079], ["O", "4c", 0.1229, 0.25, 0.9269], ["O", "4c", 0.1375, 0.25, 0.5093], ["O", "4c", 0.4664, 0.25, 0.4711], ["O", "8d", 0.1122, 0.0697, 0.2433], ["O", "8d", 0.3242, 0.0626, 0.9665]], "relaxed_in": "r²SCAN", "starting_structure": "a measured one from the Crystallography Open Database", "slab": {"atoms": 120, "thickness_A": 20.1, "surface_cell": {"a": 7.25, "b": 10.58, "gamma": 90.0}}}, "values": {"mean_surface_energy_J_per_m2": null, "ionisation_energy_eV": null, "electron_affinity_eV": null}, "ground_state": {"method": "r²SCAN", "program": "dft", "energy_above_hull_meV_per_atom": 14, "magnetic_order": "none"}, "notes_on_the_results": {"notes": ["As cut, the slab has an electric field inside, from a polar cut or from charge that passes between its sides, and it wasn't relaxed. Another termination of this face needn't have one. Such a field tilts a slab's levels, and makes its energy depend on its thickness. So its figures are unreliable, and none is given as a value."], "on_the_method": {"known_error": "None applies, since it gives no value."}}, "run_times": {"this_property": ["The learned potential PET-OMat, first guess at the structure, which DFT may not use (24 atoms): 14 s on 4 vCPUs (AMD EPYC).", "The learned potential PET-OMat, screening and relaxations of candidate slabs, 6 runs (at most 128 atoms): from 2.2 min (1 face) to 11 min (12 faces) on 16 vCPUs (AMD EPYC), summing to 28 min.", "r²SCAN single point, 31 runs: from 17 s (96 atoms, 2 k-points, cell with vacuum) to 8.8 min (120 atoms, 40 k-points, cell with vacuum) on 16 vCPUs (AMD EPYC), summing to 85 min.", "r²SCAN single point, 7 runs (24 atoms): from 16 s (40 k-points) to 42 s (54 k-points) on 4 vCPUs, summing to 3.8 min.", "r²SCAN relaxation in a fixed cell, 7 runs (cell with vacuum): from 94 s (144 atoms, 4 k-points, 9 steps) to 5.2 min (120 atoms, 25 k-points, 6 steps) on 16 vCPUs (AMD EPYC), summing to 22 min.", "r²SCAN single point with band energies, 3 runs (cell with vacuum): from 3.3 min (144 atoms, 6 k-points, bands at 14 k-points) to 7.5 min (120 atoms, 64 k-points, bands at 15 k-points) on 16 vCPUs (AMD EPYC), summing to 14 min.", "r²SCAN single point with band energies, 2 runs (24 atoms, bands at 1 k-point): 21 s (32 k-points) and 30 s (75 k-points) on 4 vCPUs (AMD EPYC).", "HSE06 single point with band energies (24 atoms, 75 k-points, bands at 1 k-point): 75 s on 16 vCPUs (AMD EPYC).", "HSE06 single point, 2 runs (96 atoms, 2 k-points, cell with vacuum): 1.7 to 1.9 min each on 16 vCPUs (AMD EPYC).", "Together these used 41 vCPU-hours.", "These runs were for 10 cuts of its faces together."]}}